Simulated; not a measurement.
{"formula": "Ho", "space_group": "P6_3/mmc", "property": "the elastic constants, and the bulk, shear and Young's moduli", "method": {"name": "small strains, starting from the crystal as relaxed in PBE+D3", "program": "our DFT code", "run_in": "PBE+D3", "as_run": ["Our DFT code strained the relaxed crystal, in PBE+D3."], "in_general": "The cell is strained slightly along each independent direction, its atoms are relaxed, and the elastic constants are read from the stresses, in the ground state's own method and magnetic order. The moduli are Hill's means for a dense polycrystal at 0 K. They say how a perfect crystal gives at first, and nothing of when it yields or breaks. Our DFT code, VASP or ABINIT gives the forces and stresses, and our own scripts fit the constants to them. Outside our DFT code they also relax the atoms, and they correct VASP's stress for its cutoff.", "caveats": ["Our PAW files hold the 4f electrons of Ho in the core, as those of a trivalent ion, so its 4f moments and levels are left out unless a method treats that shell by name."]}, "notes": ["Our DFT code strained the relaxed crystal, in PBE+D3."], "values": {"bulk_modulus_in_GPa": 43, "shear_modulus_in_GPa": 28, "Young's_modulus_in_GPa": 70}, "structure": {"cell": {"a": 3.548, "c": 5.516}, "sites": [["Ho", "2c", "1/3", "2/3", 0.25]], "relaxed_in": "PBE+D3", "starting_structure": "a measured one from the Crystallography Open Database"}, "notes_on_the_results": {"notes": ["Elastic constants in GPa (atoms relaxed under strains of about 2%, x along a and y in the plane of a and b): C₁₁ = 77.6, C₁₂ = 21.3, C₁₃ = 25.7, C₃₃ = 91.1, C₄₄ = 28.0.", "A polycrystal, by Hill's mean: bulk modulus 43.3 GPa, shear modulus 28.4 GPa, Young's modulus 69.9 GPa, Poisson's ratio 0.23."]}, "run_times": {"this_calculation": ["Our DFT code, PBE+D3 relaxation in a fixed cell for the elastic constants, 2 runs (2 atoms, 7,935 k-points, 1 step): 4 to 6 s each on 4 vCPUs.", "Our DFT code, PBE+D3 relaxation in a fixed cell for the elastic constants, 2 runs (2 atoms, 7,935 k-points, 3 steps): 11 to 14 s each on 16 vCPUs (AMD EPYC).", "Together these used 7.3 vCPU-minutes."]}}